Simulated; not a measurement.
{"formula": "C8H12Br2O4", "space_group": "P2_1/c", "property": "band gap", "method": {"name": "HSE06, without phonons or spin–orbit coupling, but for the values that name the coupling", "program": "dft", "known_error": "In our tests on crystals of molecules or rare-gas atoms, HSE06's gap was 2 to 4.6 eV narrower than our G₀W₀'s and 3.8 narrower than one measured band gap, though 0.3 above one edge of absorption."}, "notes": ["Coordinates of k are in the reciprocal axes of the conventional cell."], "values": {"band_gap_eV": 5.69, "gap_type": "indirect", "valence_top_at": "zone-boundary point k = (0.5, 0, 0)", "conduction_bottom_at": "zone-boundary point k = (0, 0.5, 0)", "least_direct_gap_eV": 5.74, "least_direct_gap_at": "Γ", "band_gap_with_spin_orbit_eV": 5.66}, "structure": {"cell": {"a": 4.365, "b": 11.834, "c": 10.459, "beta": 90.84}, "sites": [["C", "4e", 0.0575, 0.0017, 0.3161], ["C", "4e", 0.0706, 0.0411, 0.4532], ["C", "4e", 0.2302, 0.0796, 0.2286], ["C", "4e", 0.2939, 0.1398, 0.0171], ["H", "4e", 0.0561, 0.6211, 0.0456], ["H", "4e", 0.1754, 0.0119, 0.7186], ["H", "4e", 0.1817, 0.124, 0.9256], ["H", "4e", 0.3072, 0.0609, 0.4805], ["H", "4e", 0.2836, 0.2291, 0.0417], ["H", "4e", 0.5322, 0.1122, 0.0167], ["O", "4e", 0.1243, 0.0745, 0.1089], ["O", "4e", 0.4451, 0.1373, 0.2637], ["Br", "4e", 0.2585, 0.6476, 0.7928]], "relaxed_in": "r²SCAN+rVV10", "starting_structure": "a measured one from the Crystallography Open Database"}, "ground_state": {"method": "r²SCAN+rVV10", "program": "dft", "energy_above_hull_meV_per_atom": 206, "band_gap_eV": 4.49, "magnetic_order": "none"}, "notes_on_the_results": {"notes": ["The gap with spin–orbit coupling is HSE06's, less the 0.03 eV that the coupling takes from the gap in r²SCAN on this structure.", "The remaining notes are on the crystal's structure and ground state.", "Its volume ends 7% smaller than in the measured structure from which it began. The calculation leaves out thermal and zero-point expansion."]}, "run_times": {"this_property": ["HSE06 single point with band energies (52 atoms, 12 k-points, bands at 7 k-points): 20 s on 16 vCPUs (AMD EPYC).", "r²SCAN single point, 2 runs (52 atoms): 7 s (20 k-points) and 10 s (84 k-points) on 16 vCPUs (AMD EPYC).", "r²SCAN single point with band energies, 3 runs (52 atoms, 20 k-points): from 6 s (bands at 10 k-points) to 22 s (bands at 58 k-points) on 16 vCPUs (AMD EPYC), summing to 40 s.", "r²SCAN+SOC single point with band energies (52 atoms, 20 k-points, with a search for the band edges over many further k-points): 26 s on 16 vCPUs (Intel Xeon).", "Together these used 27 vCPU-minutes.", "Of these, the runs added for a study of the band edges with spin–orbit coupling (methods run: r²SCAN, r²SCAN+SOC) used 22 vCPU-minutes.", "A calculation may also rest on runs that weren't added for it."]}}